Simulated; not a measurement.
{"series": "Ions by the loss of SiMe3 from Si(SiMe3)X2, in the gas", "what_changes": "the ligand X", "about": "These values are gathered from the members' own records, and the series may have further members that aren't given here. A pair of members is compared in the methods that have both. The methods disagree on it if two put it in opposite orders, each by more than any stated margin, and it's otherwise too close to tell if one is within that margin. Signs are counted likewise. A percentage is null where the mean size is within the margin. Agreement between methods doesn't show that they're right.", "quantities": [{"quantity": "the threshold at 0 K of dissociative attachment, with the electron on what is lost, in eV", "methods_and_checks": ["A threshold is the least energy that an electron has to bring for the parts at rest, with no barrier or resonance calculated, and a negative one means that the step gives out energy. Single points in PySCF, in a triple-zeta basis with diffuse functions (quadruple zeta for CCSD(T)), on ωB97X-D3(BJ) structures, with a shared spin–orbit shift and, unless the value is vertical, zero-point energy. A member may never have been made. Each ion has the lowest form that any start reached. Other isomers weren't searched for, and may lie lower. Thresholds of attachment aren't checked against measurements."], "members": [{"member": "e⁻ + SiH2(SiMe3) → SiH2 + SiMe3⁻ (X = H)", "ωB97M-V": 1.53, "PBE0-D3(BJ)": 2.0, "r²SCAN-D4": 2.07, "B2GP-PLYP-D3(BJ)": 1.82, "CCSD(T)": 1.62}, {"member": "e⁻ + SiMe2(SiMe3) → SiMe2 + SiMe3⁻ (X = Me)", "ωB97M-V": 1.34, "PBE0-D3(BJ)": 1.81, "r²SCAN-D4": 1.83, "B2GP-PLYP-D3(BJ)": 1.64, "CCSD(T)": 1.44}, {"member": "e⁻ + Si(SiMe3)F2 → SiF2 + SiMe3⁻ (X = F)", "ωB97M-V": 0.35, "PBE0-D3(BJ)": 0.84, "r²SCAN-D4": 0.88, "B2GP-PLYP-D3(BJ)": 0.66, "CCSD(T)": 0.43}, {"member": "e⁻ + Si(SiMe3)Cl2 → SiCl2 + SiMe3⁻ (X = Cl)", "ωB97M-V": 0.77, "PBE0-D3(BJ)": 1.23, "r²SCAN-D4": 1.24, "B2GP-PLYP-D3(BJ)": 1.08, "CCSD(T)": 0.85}], "agreement": {"margin": 0.05, "all methods": {"on_each_member's_sign": {"agree": 4, "disagree": 0}, "on_each_pair's_order": {"agree": 6, "disagree": 0}}, "PBE0-D3(BJ) against ωB97M-V": {"on_each_member's_sign": {"agree": 4, "disagree": 0}, "on_each_pair's_order": {"agree": 6, "disagree": 0}, "mean_difference": 0.472, "mean_absolute_difference_as_percent_of_the_mean_size": 47.4, "mean_absolute_difference_in_changes_between_members_as_percent_of_their_mean_size": 2.2}, "r²SCAN-D4 against ωB97M-V": {"on_each_member's_sign": {"agree": 4, "disagree": 0}, "on_each_pair's_order": {"agree": 6, "disagree": 0}, "mean_difference": 0.507, "mean_absolute_difference_as_percent_of_the_mean_size": 50.9, "mean_absolute_difference_in_changes_between_members_as_percent_of_their_mean_size": 6.1}, "B2GP-PLYP-D3(BJ) against ωB97M-V": {"on_each_member's_sign": {"agree": 4, "disagree": 0}, "on_each_pair's_order": {"agree": 6, "disagree": 0}, "mean_difference": 0.302, "mean_absolute_difference_as_percent_of_the_mean_size": 30.3, "mean_absolute_difference_in_changes_between_members_as_percent_of_their_mean_size": 1.7}, "CCSD(T) against ωB97M-V": {"on_each_member's_sign": {"agree": 4, "disagree": 0}, "on_each_pair's_order": {"agree": 6, "disagree": 0}, "mean_difference": 0.0875, "mean_absolute_difference_as_percent_of_the_mean_size": 8.8, "mean_absolute_difference_in_changes_between_members_as_percent_of_their_mean_size": 1.7}}}, {"quantity": "the threshold at 0 K of dissociative ionisation, in eV", "methods_and_checks": ["A threshold is the least energy that an electron has to bring for the parts at rest, with no barrier or resonance calculated, and a negative one means that the step gives out energy. Single points in PySCF, in a triple-zeta basis with diffuse functions (quadruple zeta for CCSD(T)), on ωB97X-D3(BJ) structures, with a shared spin–orbit shift and, unless the value is vertical, zero-point energy. A member may never have been made. Each ion has the lowest form that any start reached. Other isomers weren't searched for, and may lie lower. The check that follows covers only the members that are marked as within it. On 16 measured thresholds of dissociative ionisation (of halomethanes, three hydrides and three carbonyls), ωB97M-V is off by a mean of 0.25 eV (2.1%), which passes the limit of 3% that was set beforehand, as do its trends."], "members": [{"member": "e⁻ + SiH2(SiMe3) → SiH2⁺ + SiMe3 + 2 e⁻ (X = H)", "ωB97M-V": 11.5, "PBE0-D3(BJ)": 11.65, "r²SCAN-D4": 11.63, "B2GP-PLYP-D3(BJ)": 11.5, "CCSD(T)": 11.64}, {"member": "e⁻ + SiMe2(SiMe3) → SiMe2⁺ + SiMe3 + 2 e⁻ (X = Me)", "ωB97M-V": 10.0, "PBE0-D3(BJ)": 10.09, "r²SCAN-D4": 9.99, "B2GP-PLYP-D3(BJ)": 10.05, "CCSD(T)": 10.2}, {"member": "e⁻ + Si(SiMe3)F2 → SiF2⁺ + SiMe3 + 2 e⁻ (X = F)", "ωB97M-V": 12.06, "PBE0-D3(BJ)": 12.17, "r²SCAN-D4": 12.01, "B2GP-PLYP-D3(BJ)": 12.07, "CCSD(T)": 12.12}, {"member": "e⁻ + Si(SiMe3)Cl2 → SiCl2⁺ + SiMe3 + 2 e⁻ (X = Cl)", "ωB97M-V": 11.32, "PBE0-D3(BJ)": 11.4, "r²SCAN-D4": 11.25, "B2GP-PLYP-D3(BJ)": 11.35, "CCSD(T)": 11.39}], "agreement": {"margin": 0.05, "all methods": {"on_each_member's_sign": {"agree": 4, "disagree": 0}, "on_each_pair's_order": {"agree": 6, "disagree": 0}}, "PBE0-D3(BJ) against ωB97M-V": {"on_each_member's_sign": {"agree": 4, "disagree": 0}, "on_each_pair's_order": {"agree": 6, "disagree": 0}, "mean_difference": 0.107, "mean_absolute_difference_as_percent_of_the_mean_size": 1.0, "mean_absolute_difference_in_changes_between_members_as_percent_of_their_mean_size": 3.6}, "r²SCAN-D4 against ωB97M-V": {"on_each_member's_sign": {"agree": 4, "disagree": 0}, "on_each_pair's_order": {"agree": 6, "disagree": 0}, "mean_difference": 0.0, "mean_absolute_difference_as_percent_of_the_mean_size": 0.6, "mean_absolute_difference_in_changes_between_members_as_percent_of_their_mean_size": 10.1}, "B2GP-PLYP-D3(BJ) against ωB97M-V": {"on_each_member's_sign": {"agree": 4, "disagree": 0}, "on_each_pair's_order": {"agree": 6, "disagree": 0}, "mean_difference": 0.0225, "mean_absolute_difference_as_percent_of_the_mean_size": 0.2, "mean_absolute_difference_in_changes_between_members_as_percent_of_their_mean_size": 2.7}, "CCSD(T) against ωB97M-V": {"on_each_member's_sign": {"agree": 4, "disagree": 0}, "on_each_pair's_order": {"agree": 6, "disagree": 0}, "mean_difference": 0.117, "mean_absolute_difference_as_percent_of_the_mean_size": 1.0, "mean_absolute_difference_in_changes_between_members_as_percent_of_their_mean_size": 7.7}}}, {"quantity": "the threshold at 0 K of dissociative attachment, with the electron on what remains, in eV", "methods_and_checks": ["A threshold is the least energy that an electron has to bring for the parts at rest, with no barrier or resonance calculated, and a negative one means that the step gives out energy. Single points in PySCF, in a triple-zeta basis with diffuse functions (quadruple zeta for CCSD(T)), on ωB97X-D3(BJ) structures, with a shared spin–orbit shift and, unless the value is vertical, zero-point energy. A member may never have been made. Each ion has the lowest form that any start reached. Other isomers weren't searched for, and may lie lower. Thresholds of attachment aren't checked against measurements."], "members": [{"member": "e⁻ + SiH2(SiMe3) → SiH2⁻ + SiMe3 (X = H)", "ωB97M-V": 1.48, "PBE0-D3(BJ)": 1.47, "r²SCAN-D4": 1.38, "B2GP-PLYP-D3(BJ)": 1.57, "CCSD(T)": 1.46}, {"member": "e⁻ + SiMe2(SiMe3) → SiMe2⁻ + SiMe3 (X = Me)", "ωB97M-V": 1.94, "PBE0-D3(BJ)": 1.97, "r²SCAN-D4": 1.85, "B2GP-PLYP-D3(BJ)": 2.0, "CCSD(T)": 1.9}, {"member": "e⁻ + Si(SiMe3)F2 → SiF2⁻ + SiMe3 (X = F)", "ωB97M-V": 1.07, "PBE0-D3(BJ)": 1.1, "r²SCAN-D4": 1.06, "B2GP-PLYP-D3(BJ)": 1.16, "CCSD(T)": 1.1}, {"member": "e⁻ + Si(SiMe3)Cl2 → SiCl2⁻ + SiMe3 (X = Cl)", "ωB97M-V": 0.61, "PBE0-D3(BJ)": 0.64, "r²SCAN-D4": 0.58, "B2GP-PLYP-D3(BJ)": 0.68, "CCSD(T)": 0.6}], "agreement": {"margin": 0.05, "all methods": {"on_each_member's_sign": {"agree": 4, "disagree": 0}, "on_each_pair's_order": {"agree": 6, "disagree": 0}}, "PBE0-D3(BJ) against ωB97M-V": {"on_each_member's_sign": {"agree": 4, "disagree": 0}, "on_each_pair's_order": {"agree": 6, "disagree": 0}, "mean_difference": 0.02, "mean_absolute_difference_as_percent_of_the_mean_size": 2.0, "mean_absolute_difference_in_changes_between_members_as_percent_of_their_mean_size": 2.7}, "r²SCAN-D4 against ωB97M-V": {"on_each_member's_sign": {"agree": 4, "disagree": 0}, "on_each_pair's_order": {"agree": 6, "disagree": 0}, "mean_difference": -0.0575, "mean_absolute_difference_as_percent_of_the_mean_size": 4.5, "mean_absolute_difference_in_changes_between_members_as_percent_of_their_mean_size": 7.5}, "B2GP-PLYP-D3(BJ) against ωB97M-V": {"on_each_member's_sign": {"agree": 4, "disagree": 0}, "on_each_pair's_order": {"agree": 6, "disagree": 0}, "mean_difference": 0.0775, "mean_absolute_difference_as_percent_of_the_mean_size": 6.1, "mean_absolute_difference_in_changes_between_members_as_percent_of_their_mean_size": 2.5}, "CCSD(T) against ωB97M-V": {"on_each_member's_sign": {"agree": 4, "disagree": 0}, "on_each_pair's_order": {"agree": 6, "disagree": 0}, "mean_difference": -0.01, "mean_absolute_difference_as_percent_of_the_mean_size": 2.0, "mean_absolute_difference_in_changes_between_members_as_percent_of_their_mean_size": 5.0}}}]}